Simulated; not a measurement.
{"formula": "BeSe", "space_group": "F-43m", "property": "the gap, split-off energies, and Rashba and valley splittings of an insulator", "method": {"name": "a study of the band edges with spin–orbit coupling, starting from the crystal as relaxed in r²SCAN", "program": "dft", "settings": {"functional": "r2SCAN"}, "run_in": "r²SCAN with spin–orbit coupling", "as_run": ["The DFT code calculated the crystal again in r²SCAN with spin–orbit coupling, self-consistently and with no atom moved."], "in_general": "The DFT code finds the band edges self-consistently with spin–orbit coupling, on the ground state's structure. A Rashba or other linear coefficient is half the slope at which the spins' branches part, from where time reversal joins them. In r²SCAN, split-off energies lie typically 5% under the measurements in Carrier and Wei (arXiv:cond-mat/0403409). One giant Rashba splitting matches Sakano's photoemission (arXiv:1205.3005). The gaps are too narrow. The DFT code gives the levels and spins. Our own scripts take their differences and slopes, and take the crystal field out of a split-off energy by Hopfield's model."}, "notes": ["The DFT code calculated the crystal again in r²SCAN with spin–orbit coupling, self-consistently and with no atom moved."], "values": {"band_gap_with_spin–orbit_coupling_in_r²SCAN_in_eV": 2.98, "split-off_energy_of_the_valence_edge_in_r²SCAN_in_eV": 0.432, "spin_splitting_at_the_valence_edge_in_r²SCAN_in_meV": 0, "linear_coefficient_of_the_valence_edge's_spin_splitting_in_r²SCAN_in_eV_Å": null, "share_of_Rashba's_pattern_in_the_valence_edge's_spins_in_r²SCAN_in_%": null, "share_of_the_valence_edge's_spins_on_one_axis_in_r²SCAN_in_%": null, "overall_share_of_the_valence_edge's_spins_on_one_axis_in_r²SCAN_in_%": null, "split-off_energy_of_the_conduction_edge_in_r²SCAN_in_eV": null, "spin_splitting_at_the_conduction_edge_in_r²SCAN_in_meV": 0, "linear_coefficient_of_the_conduction_edge's_spin_splitting_in_r²SCAN_in_eV_Å": 0.0, "share_of_Rashba's_pattern_in_the_conduction_edge's_spins_in_r²SCAN_in_%": 0, "share_of_the_conduction_edge's_spins_on_one_axis_in_r²SCAN_in_%": null, "overall_share_of_the_conduction_edge's_spins_on_one_axis_in_r²SCAN_in_%": null, "valley_splitting_of_the_valence_edge_in_r²SCAN_in_meV": 0}, "structure": {"cell": {"a": 5.163}, "sites": [["Be", "4a", 0, 0, 0], ["Se", "4c", 0.25, 0.25, 0.25]], "relaxed_in": "r²SCAN", "starting_structure": "a calculated one from the Materials Project"}, "notes_on_the_results": {"notes": ["Band gap with the coupling: 2.98 eV, indirect, from Γ to X, against 3.13 eV without it.", "Without the coupling, the valence edge at Γ is a threefold level. With it, the edge there is fourfold, counting spins, and a twofold level lies 432 meV lower, which is the split-off energy.", "Without the coupling, the conduction edge isn't a threefold level that lies clear of the other bands, so it gets no split-off energy.", "Spins at the valence edge: the band's two branches lie within 1 meV of each other. At Γ the level is fourfold, or nearly, so no one linear coefficient describes it.", "Spins at the conduction edge: the band's two branches lie within 1 meV of each other. Near X they have no splitting that is linear in k, or one with a coefficient under 0.05 eV Å."]}, "run_times": {"this_calculation": ["r²SCAN+SOC single point with band energies (2 atoms, 7×7×7 k-mesh, with a search for the band edges over many further k-points): 6 s on 4 vCPUs (AMD EPYC)."]}}